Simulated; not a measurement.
{"formula": "W4Pt5Cu", "space_group": "P4/mmm", "property": "plasma frequency and Fermi velocity", "method": {"name": "r²SCAN", "program": "The DFT code and BoltzTraP2 26.3.1", "known_error": "In our tests on 28 metals, its plasma frequencies missed the measured ones by 13% in the median and were mostly too high, most of all in the magnets Fe and FeSn, at 1.7 and 2.6 times the measured."}, "notes": ["BoltzTraP2 interpolated the bands from 2340 irreducible k-points. The sums over the Fermi surface are at 300 K, without spin–orbit coupling. The plasma frequency is Drude's, unscreened. All electrons are taken to have one mean free path λ, which isn't calculated. Correlations that make electrons heavier are left out."], "values": {"plasma_frequency_eV": 5.34, "rms_fermi_velocity_1e5_m_per_s": 5.46, "resistivity_times_mean_free_path_1e-16_ohm_m2": 10.7, "lowest_plasma_frequency_eV": 3.67, "highest_plasma_frequency_eV": 6.0, "resistivity_times_mean_free_path_along_best_axis_1e-16_ohm_m2": 8.45, "resistivity_times_mean_free_path_along_worst_axis_1e-16_ohm_m2": 23.1}, "structure": {"cell": {"a": 2.733, "c": 19.962}, "sites": [["W", "2g", 0, 0, 0.1031], ["W", "2g", 0, 0, 0.3101], ["Pt", "1c", 0.5, 0.5, 0], ["Pt", "2h", 0.5, 0.5, 0.2062], ["Pt", "2h", 0.5, 0.5, 0.4068], ["Cu", "1b", 0, 0, 0.5]], "relaxed_in": "r²SCAN", "starting_structure": "a calculated one from the Alexandria database"}, "ground_state": {"method": "r²SCAN", "program": "dft", "energy_above_hull_meV_per_atom": 59, "magnetic_order": "none"}, "notes_on_the_results": {"notes": ["The plasma frequency is 6.00 eV in the ab plane and 3.67 along c, with a root mean square of 5.34. On their own k-mesh, these sums have 0.55 states per eV and atom at the Fermi level.", "The resistivity times λ is 8.45 × 10⁻¹⁶ Ω m² in the ab plane and 23.1 along c, with a harmonic mean of 10.7."]}, "run_times": {"this_property": ["r²SCAN single point with band energies (10 atoms, 288 k-points, bands at 77 k-points): 18 s on 4 vCPUs (AMD EPYC).", "r²SCAN single point with band energies, 10 runs (10 atoms, 288 k-points): from 9 s (bands at 161 k-points) to 27 s (bands at 950 k-points) on 16 vCPUs, summing to 3.0 min.", "BoltzTraP2, band interpolation and Boltzmann transport, 5 runs (10 atoms, 16 bands): from 10 s (77 irreducible k-points) to 51 s (2,340 irreducible k-points) on 4 vCPUs (Intel Xeon), summing to 1.9 min.", "Together these used 57 vCPU-minutes."]}}